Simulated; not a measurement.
{"formula": "Na2Pt(BO3)2", "space_group": "R-3", "property": "spin–orbit splittings at the band edges", "method": {"name": "r²SCAN with spin–orbit coupling", "program": "dft", "known_error": "In our tests on 11 semiconductors with no atom heavier than tellurium, r²SCAN's split-off energies were typically 5% under the measured ones (in Carrier and Wei, arXiv:cond-mat/0403409), while its gaps are usually too narrow, and its spin splittings have had only one test against measurement (Sakano et al., arXiv:1205.3005)."}, "notes": ["The bands, and so the gap, were made self-consistent with spin–orbit coupling, with no atom moved.", "The crystal has an inversion, which with time reversal keeps every level twofold, so no band's spins are split.", "Coordinates of k are in the reciprocal axes of the conventional cell.", "The remaining notes are on the crystal's structure and ground state.", "In our tests on compounds of Rh, Ir, Pd, Pt or Au with oxygen or a halogen, the gap in r²SCAN was typically 30 to 50% narrower than HSE06's, which may itself be too wide."], "values": {"r²SCAN_gap_without_the_coupling_eV": 2.62, "r²SCAN_gap_with_the_coupling_eV": 2.56, "valence_top_at": "near k = (0.15, 0.35, 1.17)", "conduction_bottom_at": "zone-boundary point k = (0, 0.5, 1)", "valence_spin_splitting_meV": 0, "valence_spin_splitting_coefficient_α_eV_Å": 0, "conduction_spin_splitting_meV": 0, "conduction_spin_splitting_coefficient_α_eV_Å": 0}, "structure": {"cell": {"a": 4.885, "c": 16.324}, "sites": [["Na", "6c", 0, 0, 0.1879], ["Pt", "3a", 0, 0, 0], ["B", "6c", 0, 0, 0.4009], ["O", "18f", 0.0313, 0.4104, 0.2603]], "relaxed_in": "r²SCAN", "starting_structure": "a calculated one, made by putting other elements into a structure from the Materials Project or the Crystallography Open Database and relaxing it with the learned potential PET-OMat"}, "ground_state": {"method": "r²SCAN", "program": "dft", "energy_above_hull_meV_per_atom": 11, "magnetic_order": "none"}, "notes_on_the_results": {"notes": ["Without the coupling, neither edge is a threefold level that lies clear of the other bands, so no split-off energy is given."]}, "run_times": {"this_property": ["r²SCAN+SOC single point with band energies (11 atoms, 98 k-points, with a search for the band edges over many further k-points): 4 s on 16 vCPUs (AMD EPYC)."]}}